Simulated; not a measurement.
{"material": "amorphous Ca₅₄B₂₄Si₁₅Zr₇", "family": "amorphous metals", "design": {"base": "Ca", "second": "B", "second_percent": 24, "third": "Si", "third_percent": 15, "fourth": "Zr", "fourth_percent": 7}, "nominal_atomic_percent": {"B": 24.0, "Ca": 54.0, "Si": 15.0, "Zr": 7.0}, "method": "The learned potential PET-MAD-S 1.6 cooled 6 melts of about 100 atoms (starting temperature 2600 to 2900 K) at 72 to 80 K/ps, with its pressure corrected to DFT's, to 45% of their starting temperature, and then to 300 K in a few ps. r²SCAN then relaxed each glass's atoms and volume at 0 K. So fast a quench leaves more disorder than a real glass has, and the composition may really crystallise or unmix. VASP then calculated the cells in r²SCAN at one k-point, without spin. A cell counts as relaxed if no force is over 0.15 eV/Å. A learned potential proposes how the ions follow a strain, and directions in which it slides are pinned. That can leave one cell's modulus a fifth too high. The moduli are Voigt's averages, an upper bound. Neighbours are counted within the mean of their solid-angle shells (but within 0.4 Å of the sum of their covalent radii for a pair of B or P with B, Si, P or Ge), and their means are over the atoms. The mean bond length averages each kind of bond's median. In the list of neighbours alone, the pairs of Ca and Zr with any metal are instead counted up to the first minimum in each pair's radial distribution function, pooled over our metallic glasses: 5.02 Å for Ca–Ca, 4.56 Å for Ca–Zr and 4.18 Å for Zr–Zr. Those minima are broad, and cutoffs that were 0.1 Å shorter would lower the count around Ca by 2% and Zr by under 1%. The longest of those pairs needn't touch. The solid-angle shells leave out a large atom's furthest neighbours, so the mean coordination number is under this list's average of 12.5, and the mean bond length is shorter than it would be over this list's pairs. Counts up to those minima weren't in the check against measurements. The formation energy is from the elements' crystals and molecules, whose runs had their own cutoff and k-meshes, with no correction.", "check_against_measurements": {"summary": "Against measurements on amorphous metals, this method's mean error, and its root-mean-square error in a change, were: density 3% high and 9% (31 cases); Young's modulus 9% low and 17% (58 cases, and 2 with no value). Over amorphous materials of all sorts, they were 1% high and 2% for 50 bond lengths, and 1% high and 13% for 53 coordination numbers. No formation energy or thermal conductivity was compared. Magnetisations were compared almost only for alloys rich in Fe, Co and Ni. The spins start parallel, so a dilute alloy can keep a moment here and really be no ferromagnet, as Co₄₅Y₅₅ did, with 0.12 T.", "properties": {"density": {"bar": "missed, with an error in a change of 9%, against a bar of 5.5% and 80% for predicting no change", "least_change_taken_as_resolved": "10%"}, "Young's modulus": {"bar": "missed, with an error in a change of 17% (20% among films), against a bar of 11% and 81% for predicting no change", "least_change_taken_as_resolved": "22%"}}}, "known_limit": "The mean bond length averages each kind of bond's median length, by their numbers. So it isn't a true mean, and can't show a tail of long bonds.", "density_g_per_cm3": {"mean": 2.165, "standard_error": 0.017, "cells": 6}, "youngs_modulus_gpa": null, "mean_coordination": {"mean": 10.82, "standard_error": 0.043, "cells": 6}, "mean_bond_length_angstrom": {"mean": 3.238, "standard_error": 0.008, "cells": 6}, "formation_energy_ev_per_atom": {"mean": -0.178, "standard_error": 0.004, "cells": 6}, "reuss_lower_bound_on_youngs_modulus_gpa": null, "neighbours": {"B": {"B": {"number": 1.819, "median_distance_angstrom": 1.654}, "Ca": {"number": 4.542, "median_distance_angstrom": 2.838}, "Si": {"number": 0.319, "median_distance_angstrom": 2.033}, "Zr": {"number": 1.264, "median_distance_angstrom": 2.467}}, "Ca": {"B": {"number": 2.019, "median_distance_angstrom": 2.838}, "Ca": {"number": 10.37, "median_distance_angstrom": 3.944}, "Si": {"number": 1.889, "median_distance_angstrom": 3.088}, "Zr": {"number": 0.981, "median_distance_angstrom": 3.649}}, "Si": {"B": {"number": 0.511, "median_distance_angstrom": 2.033}, "Ca": {"number": 6.8, "median_distance_angstrom": 3.088}, "Si": {"number": 0.578, "median_distance_angstrom": 2.499}, "Zr": {"number": 0.867, "median_distance_angstrom": 2.757}}, "Zr": {"B": {"number": 4.333, "median_distance_angstrom": 2.467}, "Ca": {"number": 7.571, "median_distance_angstrom": 3.649}, "Si": {"number": 1.857, "median_distance_angstrom": 2.757}, "Zr": {"number": 1.524, "median_distance_angstrom": 3.322}}}, "notes_on_the_results": {"why_null": "Values of youngs_modulus_gpa and reuss_lower_bound_on_youngs_modulus_gpa that aren't known to be sound are left out."}, "run_times": ["melt and quench on the learned potential PET-MAD-S 1.6 (with VASP's single points, to correct its pressure), 6 runs (100 atoms): 6,974 to 7,546 s each on 4 vCPUs (AMD EPYC).", "r²SCAN relaxation in VASP, 6 runs (100 atoms): 1,304 to 5,192 s each on 16 vCPUs (AMD EPYC, Intel Xeon).", "r²SCAN elastic constants in VASP, 6 runs (100 atoms): 1,826 to 3,271 s each on 16 vCPUs (AMD EPYC, Intel Xeon)."]}